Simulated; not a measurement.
{"formula": "CoVTe4", "space_group": "P2/m", "property": "magnetic ground state among collinear orders", "method": {"name": "r²SCAN+rVV10", "program": "dft", "known_error": "On metals of V to Ni other than oxides and halides in our tests, it told rightly whether a magnet has a net moment or is an antiferromagnet in 82 of 96, made strong magnets' net moments 14% too large on average, and gave moments to 13 of 22 that have no magnetic order. Its competing phases and elements may have used any of our builds. Put on one zero, their energies agreed within 0.13 meV per atom in nine of ten, but about one magnetic run in fifty ended in another state."}, "notes": ["The moments are spins alone, and a site's is that within a sphere whose radius is about 0.4 of its atom's shortest bond.", "A label such as Te1 counts that element's sites, in the structure's order.", "The values with spin–orbit coupling rest on a further run, with no atom moved and the spins started along c. All the others leave it out.", "Plain r²SCAN's moments in the antiferromagnetic metals that we tested were about right where the measured ones are large, but 1 to 2 μB too high where those are about 2 μB or less. Plain r²SCAN also gives moments, small or large, to many metals that have no magnetic order."], "caution": "Some of these results are doubtful; see the notes after them.", "values": {"magnetic_order": "antiferromagnetic", "kind_of_order_is_decided_in_this_method": false, "net_moment_μB_per_formula_unit": 0.0, "site_moments_μB": {"Co": [0.42, -0.42], "V": [1.7, -1.7], "Te1": [0.09, -0.09], "Te2": [0.06, -0.06]}, "with_spin_orbit": {"sizes_of_spin_moments_μB": {"Co": 0.41, "V": 1.7}}, "without_it_on_the_same_k_points": {"sizes_of_spin_moments_μB": {"Co": 0.42, "V": 1.69}}, "list_of_orders": [{"order": "the ground state's order (spins opposed in none of the V–V pairs at 3.70 Å, all of the Co–Co pairs at 6.02 Å and all of the V–V pairs at 6.02 Å)", "energy_meV_per_magnetic_atom": -2.6}, {"order": "spins opposed in none of the V–V pairs at 3.70 Å, half of the Co–Co pairs at 6.02 Å and half of the V–V pairs at 6.02 Å", "energy_meV_per_magnetic_atom": -2.1}, {"order": "parallel spins", "energy_meV_per_magnetic_atom": 0}]}, "structure": {"cell": {"a": 5.977, "b": 3.709, "c": 6.604, "beta": 91.36}, "sites": [["Co", "1a", 0, 0, 0], ["V", "1f", 0, 0.5, 0.5], ["Te", "2m", 0.2594, 0, 0.3225], ["Te", "2n", 0.2372, 0.5, 0.8518]], "relaxed_in": "r²SCAN+rVV10", "starting_structure": "a calculated one from the Alexandria database"}, "ground_state": {"method": "r²SCAN+rVV10", "program": "dft", "energy_above_hull_meV_per_atom": 114}, "notes_on_the_results": {"notes": ["By their coarse meshes of k-points, the list's energies can be several meV off.", "The magnetic order is undecided, since the lowest states are too close to rank with confidence. One of them has a net moment of 1.9 μB per formula unit, and the values are for another. Spins are parallel out to 3.79 Å, and opposed in all of the Co–Co pairs at 5.98 Å and in all of the V–V pairs at 5.98 Å. The spins form alternating (100) layers, 6.0 Å apart.", "This is the lowest state found from 20 collinear starts. The list's distances and energies, per Co or V atom, are from rougher runs with fewer k-points, on the structure relaxed from parallel spins. With the two compared states relaxed and with the full k-points, this state lies 3.6 meV per Co or V atom below parallel spins. The list leaves out further states, from +20 up."]}}